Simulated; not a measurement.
{"formula": "Zr2ZnSi2", "space_group": "C2/m", "property": "plasma frequency and Fermi velocity", "method": {"name": "r²SCAN", "program": "The DFT code and BoltzTraP2 26.3.1", "known_error": "In our tests on 28 metals, its plasma frequencies missed the measured ones by 13% in the median and were mostly too high, most of all in the magnets Fe and FeSn, at 1.7 and 2.6 times the measured."}, "notes": ["BoltzTraP2 interpolated the bands from 16779 irreducible k-points. The sums over the Fermi surface are at 300 K, without spin–orbit coupling. The plasma frequency is Drude's, unscreened. All electrons are taken to have one mean free path λ, which isn't calculated. Correlations that make electrons heavier are left out."], "structure": {"cell": {"a": 10.143, "b": 3.874, "c": 9.598, "beta": 116.54}, "sites": [["Zr", "4i", 0.0112, 0, 0.178], ["Zr", "4i", 0.1928, 0, 0.6065], ["Zn", "4i", 0.292, 0, 0.1626], ["Si", "4i", 0.3643, 0, 0.9374], ["Si", "4i", 0.467, 0, 0.6048]], "relaxed_in": "r²SCAN", "starting_structure": "a calculated one from the Alexandria database"}, "values": {"plasma_frequency_eV": 2.05, "rms_fermi_velocity_1e5_m_per_s": 3.27, "resistivity_times_mean_free_path_1e-16_ohm_m2": 44.7, "lowest_plasma_frequency_eV": 1.82, "highest_plasma_frequency_eV": 2.18, "resistivity_times_mean_free_path_along_best_axis_1e-16_ohm_m2": 41.5, "resistivity_times_mean_free_path_along_worst_axis_1e-16_ohm_m2": 49.7}, "ground_state": {"method": "r²SCAN", "program": "dft", "energy_above_hull_meV_per_atom": 47, "magnetic_order": "none"}, "notes_on_the_results": {"notes": ["The plasma frequency is 2.18 eV at 8° from the normal to the ab plane, 2.14 at 8° from a and 1.82 along b, with a root mean square of 2.05. On their own k-mesh, these sums have 0.25 states per eV and atom at the Fermi level.", "The resistivity times λ is 41.5 × 10⁻¹⁶ Ω m² at 2° from the normal to the ab plane, 43.6 at 2° from a and 49.7 along b, with a harmonic mean of 44.7."]}, "run_times": {"this_property": ["r²SCAN single point with band energies, 22 runs (10 atoms, 288 k-points): from 11 s (bands at 134 k-points) to 43 s (bands at 1,980 k-points) on 16 vCPUs (AMD EPYC), summing to 9.9 min.", "BoltzTraP2, band interpolation and Boltzmann transport, 4 runs (10 atoms, 7 bands): from 4 s (134 irreducible k-points) to 47 s (2,683 irreducible k-points) on 4 vCPUs (AMD EPYC), summing to 61 s.", "BoltzTraP2, band interpolation and Boltzmann transport, 2 runs (10 atoms, 7 bands): 2.5 min (7,921 irreducible k-points) and 15 min (16,779 irreducible k-points) on 32 vCPUs.", "Together these used 12 vCPU-hours."]}}